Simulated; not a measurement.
{"material": "perovskite SrTiO₃ with 3 Ba for Sr in 4 formula units, in the lowest arrangement found, as a (111) film clamped to the lattice of SrRuO₃", "wanted": "its permittivity, soft modes and gap, as a capacitor's dielectric", "series": ["perovskite SrTiO₃ with 3 Ba for Sr in 4 formula units, in the lowest arrangement found, as a (hkl) film clamped to the lattice of SrRuO₃: the film's plane changes", "perovskite SrTiO₃ with n times 1 Ba for Sr, in the lowest arrangement found, as a (111) film clamped to the lattice of SrRuO₃: the share changes"], "method": "Plane-wave PAW DFT in VASP 6.6.1 (a patched build, r10), at 0 K and without spin, in a neutral periodic cell, SrBa₃Ti₄O₁₂. It has a cutoff of 600 eV, mostly the GW potentials, a correction for Pulay stress, and 16 k-points, moved a quarter of a step off Γ. The learned potential PET-MAD searched for distortions from 33 shaken starts, and PBEsol relaxed its lowest minimum. Each functional relaxed the atoms and the lattice itself, and went on downhill wherever a vibration at Γ was unstable, alone or with a strain, whose stiffness was taken from the learned potential. So only distortions with this cell's period were tried. The film is a bulk cell with no surfaces, which can stretch and shear out of its plane. Its strain is counted from the stress-free cell's lattice in the same functional, made cubic at its own volume, and is positive in tension. The electrode gives only its lattice, which is relaxed in that functional without spin. The misfit is between the two crystals' lattices, each averaged to its ideal phase's symmetry. Force constants are by central differences: along all 57 directions in PBEsol, and along the soft and polar ones (11 in r²SCAN+rVV10 and 11 in the LDA) in the others, with PBEsol's between the rest. Optical permittivities and Born charges are by perturbation theory, which VASP doesn't have for meta-GGAs. So each permittivity that is labelled r²SCAN+rVV10 has that functional's structure and forces, but PBEsol's optical part and Born charges on that structure. For fields of 1 MV/cm, the atoms are relaxed at fixed strain under the field's forces on their zero-field Born charges, with the symmetry that the field leaves. Gaps are on a finer mesh through Γ. A hybrid's is for the r²SCAN+rVV10 structure, as PBEsol's gap there plus the hybrid's change from it on a coarse mesh. The dielectric-dependent hybrid is PBE0 with its share of exact exchange set to 1 over PBEsol's mean optical permittivity there.", "definitions": "Permittivities are relative and at fixed strain, for one domain with classical ions at 0 K, and have no part from moving walls, hopping defects or carriers. a, b and c are the conventional axes of the ideal perovskite structure, as this cell deforms them. Where it shears them, values along a, b and c are along the three perpendicular directions that lie nearest to them. A mean is a third of the trace. A numerical range is for every force constant being 0.1 eV/Å² stiffer or softer, and a permittivity is given as over a value where a direction that carries a dipole is too flat to resolve. The permittivity between two fields is the change in electric displacement over the change in field, each applied to the relaxed cell. An axis's soft mode is the lowest transverse vibration that gives at least a tenth of the ions' permittivity along it, or else the one that gives most. Where several give about a tenth, a slight change in the forces can change which that is. Even with no strain, a film's plane can split equal vibrations, and so their share. A negative frequency is an imaginary one. A polar distortion is one that allows a polarisation which the ions on their ideal sites wouldn't, and may be only a dopant's off-centring. Shifts are from the nearest ideal sites, less the anions' mean shift. Their polarisation has no part from the electrons, and includes that of the atoms that move around a dopant or vacancy, which isn't ferroelectricity. Space groups hold within 0.012 Å, and coordinations are Hoppe's effective ones. A cell's framework is the bonds of the cations on Ti's sites, up to 1.3 times each one's mean length. The cell counts as its phase while it keeps most of the ideal framework's bonds, gains few others, and keeps roughly its shape, so it may be tilted, distorted, or rebuilt around a dopant.", "known_errors": ["Against measurements, where the first method is judged by marks that were set beforehand. In these checks alone, a cell with any polar distortion counts as having a 1/ε of 0, since none of the measured crystals is ferroelectric.", "1/ε of titanates and KTaO₃ at room temperature, in r²SCAN+rVV10, PBEsol and the LDA: 5 values are off by a mean 46%, 61% and 32%, or with signs −43%, −61% and −12% (mark 20%). That misses. Scored again afterwards, with each polar cell's own permittivity: 5 values are off by a mean 36%, 42% and 32%, or with signs −33%, −41% and −12%.", "1/ε of rutile, titanates and BaZrO₃ under 50 K, in r²SCAN+rVV10, PBEsol and the LDA: 6 values are off by a mean 32%, 49% and 31%, or with signs −27%, −49% and −2.7% (mark 20%). That misses.", "1/ε between undoped oxides or their axes, in r²SCAN+rVV10, PBEsol and the LDA: 20 changes are off by 23%, 24% and 26% of their mean size (mark 50%); the sign is right in 20, 20 and 20 of 20 (mark 80%). That passes. Scored again afterwards, with each polar cell's own permittivity: 20 changes are off by 24%, 26% and 26% of their mean size; the sign is right in 20, 19 and 20 of 20.", "1/ε with doping or alloying, in rutile, perovskites and MgO, where Al in rutile has only a sign, in r²SCAN+rVV10, PBEsol and the LDA: 7 changes are off by 132%, 122% and 136% of their mean size (mark 50%); the sign is right in 8, 5 and 7 of 10 (mark 80%). That misses. Scored again afterwards, with each polar cell's own permittivity: 7 changes are off by 62%, 72% and 63% of their mean size; the sign is right in 8, 6 and 7 of 10.", "Whether a crystal, alloy or strained film is ferroelectric when cold, in r²SCAN+rVV10, PBEsol and the LDA: it's right in 17, 15 and 17 of 19 (mark 80%). That passes.", "Anatase's soft mode under strain, with no measurement on strained rutile, in r²SCAN+rVV10, PBEsol and the LDA: 3 changes are off by 113%, 121% and 62% of their mean size (mark 50%); the sign is right in 3, 3 and 3 of 3 (mark 100%). That misses.", "SrTiO₃'s permittivity between ±1 MV/cm at room temperature, from a fit that is probably extrapolated, and which of two directions in rutile a field lowers more, in r²SCAN+rVV10, PBEsol and the LDA: 1 value is off by 39%, 54% and 17%, or with signs 39%, 54% and 17% (mark 30%); the sign is right in 1, 1 and 1 of 1 (mark 100%). That misses.", "Undoped oxides' soft modes at room temperature, in r²SCAN+rVV10, PBEsol and the LDA: 11 values are off by a mean 17%, 27% and 15%, or with signs −14%, −27% and −9% (mark 15%). That misses.", "Lattice constants from rutile to RuO₂, IrO₂ and SnO₂, in r²SCAN+rVV10, PBEsol and the LDA: 6 changes are off by 10%, 17% and 16% of their mean size (mark 20%); the sign is right in 6, 6 and 6 of 6 (mark 100%). That passes.", "Undoped oxides' lattice constants at room temperature, in r²SCAN+rVV10, PBEsol and the LDA: 12 values are off by a mean 0.2%, 0.3% and 1.2%, or with signs −0.2%, −0.3% and −1.2% (mark 0.5%). That passes.", "Undoped oxides' optical permittivity, which for the first method is PBEsol's on its structure, in r²SCAN+rVV10, PBEsol and the LDA: 7 values are off by a mean 15%, 16% and 15%, or with signs 15%, 16% and 15% (mark 10%). That misses.", "Undoped oxides' gaps, mostly optical ones, in HSE06, the dielectric-dependent hybrid, r²SCAN+rVV10, PBEsol and the LDA: 18 values are off by a mean 8%, 6%, 29%, 42% and 40%, or with signs −2.6%, 3.0%, −29%, −42% and −40% (mark 10%); 11 changes are off by 38%, 20%, 38%, 48% and 43% of their mean size (mark 50%); the sign is right in 10, 11, 10, 9 and 10 of 11 (mark 80%). That passes.", "Undoped SrTiO₃ is slightly ferroelectric here in r²SCAN+rVV10 and PBEsol, but not in the LDA, so a change that undoes this can raise its permittivity. The real crystal isn't polar even when cold, because of its ions' quantum motion, which is left out here.", "A ferroelectric cell's permittivity is that of one frozen domain. So a dopant or strain that makes it more polar can lower it here, and yet raise it at room temperature, by bringing the Curie point nearer. No such permittivity has a check against measurements.", "A finer k-mesh moved a soft mode's force constant by up to 0.1 eV/Å² in rutile, anatase and SrTiO₃, which is about 3% of a permittivity of 100, and 30% of one of 1,000. Equivalent axes can differ by as much. Four cases were repeated whole on finer meshes, which moved their gaps by under 1%.", "In the first 63 repeats in Quantum ESPRESSO, with other potentials, PBEsol's 1/ε differed by a median 3%. Soft crystals differed more: KTaO₃'s permittivity was about 330 here and 2,500 there, and BaO's 109 and 75.", "A doped cell is one arrangement, and not an average over them. So the arrangement, and the cell's shape, can decide the sign of a change, and of a trend with the share.", "The learned potential slightly favours polar forms. Of the first 135 cells that were searched again from another seed, two ended lower, by 1 and 4 meV per formula unit. "], "doubts": ["Some of these results are doubtful; see the notes after them."], "static_permittivity_normal_to_the_film": {"r²SCAN+rVV10": 63.5, "PBEsol": 72.0, "LDA": 208}, "static_permittivity_along_a_b_c": {"r²SCAN+rVV10": [85.5, 85.5, 89.8], "PBEsol": [93.9, 93.9, 101], "LDA": [210, 210, 260]}, "mean_static_permittivity": {"r²SCAN+rVV10": 86.9, "PBEsol": 96.2, "LDA": 227}, "principal_static_permittivities": {"r²SCAN+rVV10": [63.3, 97.8, 99.6], "PBEsol": [71.6, 107, 110], "LDA": [198, 221, 263]}, "optical_permittivity_along_a_b_c": {"PBEsol on the r²SCAN+rVV10 structure": [6.21, 6.21, 6.24], "PBEsol": [6.22, 6.22, 6.26], "LDA": [6.48, 6.48, 6.51]}, "normal to the film": {"static_permittivity's_numerical_range": {"r²SCAN+rVV10": [62.0, 65.1], "PBEsol": [70.0, 74.1], "LDA": [194, 225]}, "permittivity_between_fields_of_±1_MV_per_cm": {"r²SCAN+rVV10": 72.3, "PBEsol": 378, "LDA": 312}, "polarisation_gained_in_each_field_uC_per_cm2": {"r²SCAN+rVV10": [4.76, 7.86], "PBEsol": [5.28, 61.53], "LDA": [10.14, 45.01]}, "energy_stored_in_each_field_J_per_cm3": {"r²SCAN+rVV10": [2.25, 4.5], "PBEsol": [2.49, 2.27], "LDA": [4.31, 4.4]}}, "soft_mode_along_a_b_c_per_cm": {"r²SCAN+rVV10": [165, 165, 166], "PBEsol": [160, 160, 158], "LDA": [94, 94, 99]}, "its_share_of_the_ions'_permittivity": {"r²SCAN+rVV10": [0.1, 0.1, 0.33], "PBEsol": [0.11, 0.11, 0.46], "LDA": [0.16, 0.16, 0.74]}, "the_cell's_lowest_and_highest_optical_vibration_per_cm": {"PBEsol": [100, 800]}, "gap_eV": {"r²SCAN+rVV10": 2.5, "PBEsol": 2.09, "LDA": 1.89, "HSE06": 3.6, "dielectric-dependent hybrid": 3.54}, "dielectric-dependent_hybrid's_share_of_exact_exchange": 0.161, "space_group": {"r²SCAN+rVV10": "Pm, with a polar distortion", "PBEsol": "Pm, with a polar distortion", "LDA": "Pm, with a polar distortion"}, "a_b_c_A": {"r²SCAN+rVV10": [3.945, 3.945, 3.943], "PBEsol": [3.935, 3.935, 3.933], "LDA": [3.896, 3.896, 3.894]}, "angles_deg": {"r²SCAN+rVV10": [89.0, 89.0, 89.0], "PBEsol": [89.0, 89.0, 89.0], "LDA": [89.1, 89.1, 89.1]}, "volume_per_formula_unit_A3": {"r²SCAN+rVV10": 61.33, "PBEsol": 60.86, "LDA": 59.09}, "mean_polar_shift_of_Ti_along_a_b_c_A": {"r²SCAN+rVV10": [0.076, 0.076, 0.073], "PBEsol": [0.074, 0.074, 0.071], "LDA": [0.044, 0.044, 0.037]}, "polarisation_of_the_ions'_shifts_by_formal_charges_uC_per_cm2": {"r²SCAN+rVV10": 17.6, "PBEsol": 17.6, "LDA": 10.4}, "mean_angle_at_the_anions_that_join_octahedra_deg": {"r²SCAN+rVV10": 174.1, "PBEsol": 174.1, "LDA": 176.5}, "as_a_film": {"normal_along_a_b_c": [0.58, 0.58, 0.58], "electrode's_a_A": {"r²SCAN+rVV10": [3.91], "PBEsol": [3.9], "LDA": [3.864]}, "strain_of_a_that_sets_the_plane_percent": {"r²SCAN+rVV10": [-1.72], "PBEsol": [-1.65], "LDA": [-1.54]}, "mean_stress_in_the_plane_GPa": {"r²SCAN+rVV10": -6.2, "PBEsol": -5.7, "LDA": -6.1}, "energy_over_the_stress-free_cell_meV_per_formula_unit": {"r²SCAN+rVV10": 37.5, "PBEsol": 33.3, "LDA": 32.8}}, "what_explains_them_in_r²SCAN+rVV10": {"by_element": {"Ba": {"mean_bond_A": 2.793, "shortest_bond_A": 2.752, "coordination": 11.9, "largest_shift_A": 0.07, "mean_PBEsol_born_charge_along_a_b_c_e": [2.79, 2.79, 2.78]}, "Sr": {"mean_bond_A": 2.757, "shortest_bond_A": 2.701, "coordination": 11.8, "largest_shift_A": 0.1, "mean_PBEsol_born_charge_along_a_b_c_e": [2.6, 2.6, 2.61]}, "Ti": {"mean_bond_A": 1.953, "shortest_bond_A": 1.878, "coordination": 5.6, "largest_shift_A": 0.14, "mean_PBEsol_born_charge_along_a_b_c_e": [6.71, 6.71, 6.75]}, "O": {"largest_shift_A": 0.04, "mean_PBEsol_born_charge_along_a_b_c_e": [-3.15, -3.15, -3.16]}}, "framework's_bonds": {"ideal": 24, "lost": 0, "new": 0}, "valence_edge": {"over_the_mean_potential_at_the_oxygen_cores_eV": 122.1, "elements'_shares": {"O": 0.99}}, "conduction_edge": {"over_the_mean_potential_at_the_oxygen_cores_eV": 124.59, "elements'_shares": {"Ti": 0.91, "O": 0.07}}}, "changes": {"from": "perovskite SrTiO₃ with 3 Ba for Sr in 4 formula units, in the lowest arrangement found, as a (111) film at 0% biaxial strain", "1000 over the static permittivity normal to the film": {"r²SCAN+rVV10": 3.6, "PBEsol": 2.9, "LDA": -1.6, "methods_agree_on_the_sign": "no"}, "1000 over the mean static permittivity": {"r²SCAN+rVV10": -2.6, "PBEsol": -2.3, "LDA": -2.9, "methods_agree_on_the_sign": "yes"}, "the permittivity between fields of ±1 MV/cm normal to the film": {"r²SCAN+rVV10": -108.7, "PBEsol": 192.0, "LDA": -51.0, "methods_agree_on_the_sign": "no"}, "the gap, in eV": {"r²SCAN+rVV10": -0.1, "PBEsol": -0.1, "LDA": -0.13, "HSE06": -0.11, "dielectric-dependent hybrid": -0.17, "methods_agree_on_the_sign": "yes"}}, "r²SCAN+rVV10_structure": {"cell_A": [[3.979, 3.979, 0.066], [3.91, -3.91, 0.0], [-0.07, -0.07, -7.885]], "fractional_positions": {"Ba": "0.0043 0.0000 0.4978; 0.5037 0.5000 0.4979; 0.5037 0.5000 0.9983", "Sr": "0.0096 0.0000 0.9961", "Ti": "0.0130 0.5000 0.7462; 0.0115 0.5000 0.2411; 0.5143 0.0000 0.7465; 0.5123 0.0000 0.2415", "O": "0.9957 0.5000 0.5043; 0.9952 0.5000 0.0029; 0.2415 0.2493 0.7563; 0.4961 0.0000 0.5044; 0.2415 0.2492 0.2480; 0.4915 0.0000 0.0031; 0.2415 0.7507 0.7563; 0.2415 0.7508 0.2480; 0.7464 0.2461 0.7568; 0.7464 0.7539 0.7568; 0.7452 0.2472 0.2489; 0.7452 0.7528 0.2489"}}, "notes_on_the_results": {"doubts": ["The functionals differ more than twofold on the static permittivity normal to the film.", "The dopants have one of several orientations to the film, the same at every strain. In the stress-free cell, PBEsol's permittivity is 46.4 normal to this plane, and 46.4 to 89.2 over the planes that are equivalent without dopants or distortions.", "In PBEsol and the LDA a field of 1 MV/cm seems to switch the cell to another polarisation or form, which may even lie slightly lower, so the permittivity between the fields includes that jump, and may not be reversible.", "In r²SCAN+rVV10, PBEsol and the LDA the cell is polar, so its permittivity may be a frozen ferroelectric's, and far from that at room temperature."]}, "run_times": ["a search with the learned potential PET-MAD, 3 runs (20 atoms): 95 to 148 s each on 16 vCPUs (AMD EPYC).", "PBEsol relaxation in VASP, 7 runs (20 atoms): 136 to 1,332 s each on 16 vCPUs (AMD EPYC, Intel Xeon).", "PBEsol forces on displaced atoms in VASP, 8 runs (20 atoms): 694 to 2,121 s each on 16 vCPUs (AMD EPYC, Intel Xeon).", "r²SCAN+rVV10 relaxation in VASP, 3 runs (20 atoms): 1,012 to 2,132 s each on 16 vCPUs (AMD EPYC, Intel Xeon).", "PBEsol permittivity and Born charges by perturbation theory in VASP, 3 runs (20 atoms): 536 to 1,709 s each on 16 vCPUs (AMD EPYC).", "r²SCAN+rVV10 forces on displaced atoms in VASP, 10 runs (20 atoms): 416 to 1,011 s each on 16 vCPUs (AMD EPYC, Intel Xeon).", "r²SCAN+rVV10 relaxation under constant forces in VASP, 2 runs (20 atoms): 955 to 1,306 s each on 16 vCPUs (AMD EPYC).", "r²SCAN+rVV10 levels on a fine mesh in VASP (20 atoms): 362 s on 16 vCPUs (AMD EPYC).", "PBEsol relaxation under constant forces in VASP, 3 runs (20 atoms): 165 to 1,277 s each on 16 vCPUs (AMD EPYC, Intel Xeon).", "PBEsol levels on a fine mesh in VASP, 3 runs (20 atoms): 173 to 186 s each on 16 vCPUs (AMD EPYC).", "LDA relaxation in VASP, 3 runs (20 atoms): 309 to 1,963 s each on 16 vCPUs (AMD EPYC).", "LDA forces on displaced atoms in VASP, 4 runs (20 atoms): 247 to 752 s each on 16 vCPUs (AMD EPYC, Intel Xeon).", "LDA permittivity and Born charges by perturbation theory in VASP (20 atoms): 1,476 s on 16 vCPUs (AMD EPYC).", "LDA relaxation under constant forces in VASP, 2 runs (20 atoms): 287 to 777 s each on 16 vCPUs (AMD EPYC).", "LDA levels on a fine mesh in VASP (20 atoms): 222 s on 16 vCPUs (AMD EPYC).", "HSE06 single point in VASP, 2 runs (20 atoms): 261 to 292 s each on 32 vCPUs (Intel Xeon).", "dielectric-dependent hybrid single point in VASP (20 atoms): 351 s on 32 vCPUs (AMD EPYC)."]}